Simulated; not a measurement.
{"formula": "Na5PbO5", "space_group": "C2/m", "property": "orbital make-up of the electronic states", "method": {"name": "r²SCAN, with Löwdin's projections of the states", "program": "our DFT code", "known_error": "In our tests on 61 crystals, our DFT code and VASP agreed within 0.05 eV on a centre and 1 point on a share nine times in ten, but another choice of orbitals often changes a share by 10 to 60% of itself, and typically moves a centre by 0.1 eV, or by 0.3 for an early metal's d and 0.7 for a metal's p."}, "notes": ["Our DFT code projects the states on free atoms' orbitals, made orthogonal by Löwdin's method, and our own script averages over energy, so counts and shares are approximate.", "A shell's centre is the mean energy of the middle 80% of its filled states, over all its element's atoms, and its marks are the means around their 10% and 90% points. Its count includes its share of the bonds, so a formally empty shell has one too.", "What a shell has below the lowest energy that is counted, as in the 2s bands of N, O and F, is left out, so its count can be short.", "Energies are from the Fermi level, and states are counted down to −12 eV, or −17 for Pb 6s. A shell may have gaps between its marks, so its centre is a mean and needn't be a level. Weight in a distant band can pull a mark far out, and the centre too.", "Densities of states are of both spins, and are converged to about 5%, except beside narrow peaks and in dips. Those at the Fermi level are averaged over about 0.1 eV, so beside a steep edge they take in its tail.", "The rest of the states lies in shells that aren't named, such as most elements' outer s, or in no orbital, as between the atoms. Most metals' empty p shells aren't projected on, so their neighbours' counts and shares take in part of that weight.", "These states are calculated without spin–orbit coupling, which would split Pb 6p.", "The remaining notes are on the crystal's structure and ground state.", "r²SCAN can give a metal moments that are too large, or that the real one lacks, and can choose the wrong order."], "caution": "The crystal's structure or ground state is in some doubt; see the notes after the results.", "values": {"filled_shells": {"Pb 6s": {"electrons_per_atom": 1.0, "centre_eV": -6.46, "lower_mark_eV": -8.1, "upper_mark_eV": -5.7}, "Pb 6p": {"electrons_per_atom": 1.0, "centre_eV": -2.71, "lower_mark_eV": -3.3, "upper_mark_eV": -1.8}, "O 2p": {"electrons_per_atom": 5.1, "centre_eV": -1.2, "lower_mark_eV": -3.1, "upper_mark_eV": -0.4}}, "states_at_the_fermi_level_per_eV_per_atom": 0.27, "mean_states_per_eV_per_atom_in_ranges_from_the_fermi_level": {"−1.5 to 0 eV": 1.07, "−0.3 to 0 eV": 0.52, "0 to 0.3 eV": 0.3, "0 to 1.5 eV": 0.06}, "shares_at_the_fermi_level_percent": {"O 2p": 95, "the rest": 5}, "states_at_the_fermi_level_per_eV_per_atom_of_its_element": {"Pb 6s": 0.0, "Pb 6p": 0.006, "O 2p": 0.56}}, "structure": {"cell": {"a": 10.779, "b": 4.591, "c": 6.513, "beta": 108.49}, "sites": [["Na", "2a", 0, 0, 0], ["Na", "4i", 0.3074, 0, 0.1778], ["Na", "4i", 0.3224, 0, 0.6428], ["Pb", "2c", 0, 0, 0.5], ["O", "2d", 0, 0.5, 0.5], ["O", "4i", 0.1406, 0, 0.3353], ["O", "4i", 0.1539, 0, 0.8129]], "relaxed_in": "r²SCAN", "starting_structure": "a calculated one from the Alexandria database"}, "ground_state": {"method": "r²SCAN", "program": "our DFT code", "energy_above_hull_meV_per_atom": 70, "magnetic_order": "ferromagnetic"}, "notes_on_the_results": {"notes": ["Within 1.5 eV of the Fermi level the density of states, per eV and atom and averaged over about 0.1 eV, is highest (1.65) at −0.60 eV. It stays above half of that from −1.23 to −0.23 eV. Within 1.5 eV of the Fermi level it is lowest (0.000) at +1.05 eV.", "The remaining notes are on the crystal's structure and ground state.", "The ground state's Fermi level lies about 0.3 eV below a gap of about 1.5 eV, with 1 hole between them for every 11 atoms. The crystal's carriers and moments are those of holes in its anions' p bands. A functional without exact exchange spreads such holes too far, and so can a hybrid on the same symmetric structure. A real crystal would probably trap them, on single anions or in bonds between two, and not be a magnetic metal."]}, "run_times": {"this_property": ["Our DFT code, r²SCAN single point with density of states (11 atoms, 486 k-points, 2,816-point k-mesh for the density of states, spin-polarised): 3.0 min on 16 vCPUs (Intel Xeon)."]}}